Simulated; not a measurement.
{"title": "In in place of Ge, by its depth in Cl-covered Ge(110)", "sort": "surface segregation", "process": "epitaxy on Ge from the vapour, or its doping, pretreatment or contamination", "equation": "In (deep) + Ge (shallow) → In (shallow) + Ge (deep)", "surface": "Cl-covered Ge(110): unreconstructed. Each dangling bond bears Cl. That layer is crowded, so taking an atom from it also relieves strain.", "series": [{"series": "surface segregation, as the dopant changes (crystal: Ge; face: (110); cover: Cl)", "what_changes": "the dopant", "here": "In"}, {"series": "surface segregation, as the crystal changes (dopant: In; face: (110); cover: Cl)", "what_changes": "the crystal", "here": "Ge"}, {"series": "surface segregation, as the face changes (dopant: In; crystal: Ge; cover: Cl)", "what_changes": "the face", "here": "(110)"}, {"series": "surface segregation, as the cover changes (dopant: In; crystal: Ge; face: (110))", "what_changes": "the cover", "here": "Cl"}], "method": {"slab": "The slab has 9 atomic layers, and was built at the bulk's r²SCAN+rVV10 lattice constants. Its lowest layer is held, as is the underside's ending of H. The top's reconstruction and cover were chosen, and weren't tested against others. The dopant was relaxed from the lattice's sites. No other form, such as an interstitial, was searched for. For this record DFT relaxed all but the 24 held atoms of the slab's 132 (InGe₁₀₇H₁₂Cl₁₂), in a periodic cell of 12.00 by 11.31 Å at 90° (1.36 nm²) that is 32.5 Å high.", "dft": "Plane-wave PAW DFT in our DFT code, with a cutoff of 510 eV (around which the plane waves fade out), a 2×2 mesh of k-points shifted from Γ by 0.5 and 0.5 of a step, Gaussian smearing of 0.02 eV and a dipole correction. Each gas is one molecule in a box, at the same cutoff. Structures were converged on r²SCAN+rVV10's own forces, to 0.03 eV/Å unless a doubt says otherwise, by our optimiser, in which a learned potential only chooses the next point. Each energy is then a single point with a search for lower electronic states, magnetic ones included. The values in HSE06-D3(BJ), rev-vdW-DF2, RPBE and ωB97M-V are such single points on r²SCAN+rVV10's structures, and not those methods' own minima or saddles. RPBE has no dispersion term, so can put a state that dispersion binds, as it does a large adsorbed molecule, far too high.", "search": "Each slab was relaxed by DFT from the built lattice, with no search for rebuilt forms, so a lower form may exist."}, "known_errors": ["This sort of step missed our check against measurements. Against 6 measured segregation enthalpies on Si(001) and Ge(001), r²SCAN+rVV10 was off by 0.29 eV on average (53% of their mean size), and too low in 4. On the same structures the error was 0.30 eV (53%) in HSE06-D3(BJ), 0.26 eV (47%) in rev-vdW-DF2, 0.28 eV (51%) in RPBE. Of 9 differences over 0.3 eV between those cases, r²SCAN+rVV10 had the right sign in 8, and was off by 0.39 eV (72%) on average. The references are all one laboratory's, from growth that may not have reached equilibrium, and no compound was checked.", "On our structures, mostly of non-metals, VASP's single points repeated 133 of r²SCAN+rVV10's barriers to 0.008 eV on average (1% of their mean size), and 159 reaction energies to 0.012 eV (1%). A finer k-mesh moved such values by under 0.01 eV on average (under 1%), and by 0.17 eV at most.", "Segregation energies can depend more on the k-mesh than that average, where the dopant gives a carrier. A dopant can also give its carrier to the surface's own states, and its energy then needn't have levelled off by the deep reference's layer.", "Energies are electronic ones, extrapolated to no smearing, with no zero-point, thermal or entropy terms and no spin–orbit coupling. They hold for this slab and coverage, and the slab's size wasn't varied for this case."], "values": [{"quantity": "segregation energy to the top atomic layer", "definition": "The neutral slab's energy with the In atom there, less that with it in the sixth atomic layer, so it's negative where the shallower site is favoured. There is one In atom to 136 Å² of the face, so neither state is the dilute bulk's. In a covered site the In atom starts bonded to that site's Cl.", "eV": {"r²SCAN+rVV10": -0.38, "HSE06-D3(BJ)": -0.3, "rev-vdW-DF2": -0.45, "RPBE": -0.52}, "agreement": "The slab's 3 methods with dispersion agree on the sign, and span 0.15 eV, or 39% of r²SCAN+rVV10's value. RPBE, without dispersion, has the same sign as r²SCAN+rVV10."}, {"quantity": "segregation energy to the second atomic layer", "definition": "As for the value before, at this site.", "eV": {"r²SCAN+rVV10": -0.07, "HSE06-D3(BJ)": -0.02, "rev-vdW-DF2": -0.13, "RPBE": -0.12}, "agreement": "The slab's 3 methods with dispersion agree on the sign, and span 0.11 eV. RPBE, without dispersion, has the same sign as r²SCAN+rVV10."}, {"quantity": "segregation energy to the third atomic layer", "definition": "As for the value before, at this site.", "eV": {"r²SCAN+rVV10": -0.07, "HSE06-D3(BJ)": -0.05, "rev-vdW-DF2": -0.07, "RPBE": -0.08}, "agreement": "The slab's 3 methods with dispersion agree on the sign, and span 0.02 eV. RPBE, without dispersion, has the same sign as r²SCAN+rVV10."}, {"quantity": "segregation energy to the fourth atomic layer", "definition": "As for the value before, at this site.", "eV": {"r²SCAN+rVV10": -0.06, "HSE06-D3(BJ)": -0.06, "rev-vdW-DF2": -0.06, "RPBE": -0.06}, "agreement": "The slab's 3 methods with dispersion agree on the sign, and span 0.00 eV. RPBE, without dispersion, has the same sign as r²SCAN+rVV10."}, {"quantity": "segregation energy to the top atomic layer, with that site's Cl gone to the gas as ½ Cl₂", "definition": "The energy of the slab with a bare In atom in its top layer and of half a Cl₂ molecule, less that of the wholly covered slab with the In atom in the sixth atomic layer.", "eV": {"r²SCAN+rVV10": 0.93, "HSE06-D3(BJ)": 0.76, "rev-vdW-DF2": 0.73, "RPBE": 0.28}, "agreement": "The slab's 3 methods with dispersion agree on the sign, and span 0.20 eV, or 22% of r²SCAN+rVV10's value. RPBE, without dispersion, has the same sign as r²SCAN+rVV10."}], "notes": ["HSE06-D3(BJ)'s values are less sure, since the program warned of the state “In in the top atomic layer” (gap may close).", "In HSE06-D3(BJ) the total moment of 4 of the states doesn't fit the number of electrons, since levels are partly filled over the k-points. A state with a gap may lie lower in that method."], "states": {"about": "All of these are r²SCAN+rVV10's, unless a key names another method. An atom's number is its place in the cell, and a bonded neighbour is any atom within about 1.3 times the sum of the covalent radii, which at a saddle can be a mere contact. Bader's charges are left out where their basins were doubtful, and on a slab with covalent bonds between like atoms, where their signs can mislead. Löwdin's are on another scale, and are too positive by the electrons that their orbitals miss, as their mean shows. Atoms' moments are Hirshfeld's. A slab's gap and edges are those of the whole thin slab at its k-points, surface states and underside included, so they aren't the material's own. Those points omit Γ, so they can overstate even the slab's gap, and serve only to compare states. Where a molecule has no bound empty level, its LUMO is a state of its box. The dipole is the whole cell's, and is positive where its positive end is on top.", "each": [{"state": "In in the top atomic layer", "formula": "InGe₁₀₇H₁₂Cl₁₂", "forms_relaxed_by_dft": 1, "bonded_neighbours_Å": {"In8": "Cl131 2.35, Ge20 2.67, Ge5 2.70, Ge4 2.70"}, "loewdin_charges_e": {"In8": 0.41, "mean of all atoms": 0.03}, "moments_muB": {"cell": 1.0, "Ge4": 0.12, "Ge5": 0.12}, "gap_eV": {"r²SCAN+rVV10": 0.14, "HSE06-D3(BJ)": 0.29}, "band_edges_from_the_vacuum_eV": {"r²SCAN+rVV10": {"highest_filled": -6.56, "lowest_empty": -6.42}, "HSE06-D3(BJ)": {"highest_filled": -6.79, "lowest_empty": -6.49}}, "dipole_e_Å": -1.53, "positions_Å": "Ge4 2.10 4.27 23.18; Ge5 5.90 4.27 23.18; In8 4.00 6.09 23.78; Ge20 4.00 7.08 21.30; Cl131 4.00 5.98 26.12"}, {"state": "In in the second atomic layer", "formula": "InGe₁₀₇H₁₂Cl₁₂", "forms_relaxed_by_dft": 1, "bonded_neighbours_Å": {"In20": "Ge22 2.55, Ge23 2.58, Ge8 2.59, Ge32 2.62"}, "loewdin_charges_e": {"In20": 0.06, "mean of all atoms": 0.03}, "gap_eV": {"r²SCAN+rVV10": 0.0, "HSE06-D3(BJ)": 0.0}, "dipole_e_Å": -1.54, "positions_Å": "Ge8 4.01 5.52 23.56; In20 3.99 7.07 21.48; Ge22 1.93 8.54 21.15; Ge23 6.08 8.53 21.14; Ge32 4.01 5.63 19.28"}, {"state": "In in the third atomic layer", "formula": "InGe₁₀₇H₁₂Cl₁₂", "forms_relaxed_by_dft": 1, "bonded_neighbours_Å": {"In32": "Ge29 2.55, Ge20 2.58, Ge28 2.58, Ge44 2.59"}, "loewdin_charges_e": {"In32": 0.06, "mean of all atoms": 0.03}, "gap_eV": {"r²SCAN+rVV10": 0.0, "HSE06-D3(BJ)": 0.0}, "dipole_e_Å": -1.49, "positions_Å": "Ge20 3.99 7.15 21.48; Ge28 1.92 4.18 19.19; Ge29 6.06 4.18 19.20; In32 4.01 5.68 19.37; Ge44 3.99 7.12 17.22"}, {"state": "In in the fourth atomic layer", "formula": "InGe₁₀₇H₁₂Cl₁₂", "forms_relaxed_by_dft": 1, "bonded_neighbours_Å": {"In44": "Ge46 2.55, Ge56 2.57, Ge32 2.57, Ge47 2.58"}, "loewdin_charges_e": {"In44": 0.06, "mean of all atoms": 0.03}, "gap_eV": {"r²SCAN+rVV10": 0.0, "HSE06-D3(BJ)": 0.0}, "dipole_e_Å": -1.43, "positions_Å": "Ge32 4.01 5.60 19.44; In44 3.99 7.06 17.32; Ge46 1.94 8.56 17.22; Ge47 6.09 8.56 17.22; Ge56 4.01 5.61 15.19"}, {"state": "In in the sixth atomic layer", "formula": "InGe₁₀₇H₁₂Cl₁₂", "forms_relaxed_by_dft": 1, "bonded_neighbours_Å": {"In68": "Ge70 2.55, Ge80 2.56, Ge56 2.56, Ge71 2.57"}, "loewdin_charges_e": {"In68": 0.05, "mean of all atoms": 0.03}, "gap_eV": {"r²SCAN+rVV10": 0.0, "HSE06-D3(BJ)": 0.0}, "dipole_e_Å": -1.31, "positions_Å": "Ge56 4.01 5.61 15.39; In68 3.99 7.06 13.28; Ge70 1.94 8.57 13.24; Ge71 6.09 8.56 13.24; Ge80 4.01 5.61 11.18"}, {"state": "In in the top atomic layer, without that site's Cl", "formula": "InGe₁₀₇H₁₂Cl₁₁", "forms_relaxed_by_dft": 1, "bonded_neighbours_Å": {"In8": "Ge20 2.57, Ge5 2.60, Ge4 2.60"}, "loewdin_charges_e": {"In8": 0.32, "mean of all atoms": 0.03}, "gap_eV": {"r²SCAN+rVV10": 1.24, "HSE06-D3(BJ)": 1.6}, "band_edges_from_the_vacuum_eV": {"r²SCAN+rVV10": {"highest_filled": -6.26, "lowest_empty": -5.02}, "HSE06-D3(BJ)": {"highest_filled": -6.47, "lowest_empty": -4.87}}, "dipole_e_Å": -1.24, "positions_Å": "Ge4 2.04 4.34 23.29; Ge5 5.97 4.33 23.29; In8 4.00 6.03 23.38; Ge20 4.00 7.13 21.06"}, {"state": "Cl₂ in the gas", "formula": "Cl₂", "bonded_neighbours_Å": {"Cl1": "Cl2 1.99"}, "loewdin_charges_e": {"Cl1": 0.05, "mean of all atoms": 0.05}, "homo_lumo_gap_eV": {"r²SCAN+rVV10": 3.47, "HSE06-D3(BJ)": 4.75}}]}, "run_times": ["r²SCAN+rVV10 relaxation in our DFT code, with the learned potential PET-MAD choosing the steps, 5 runs (132 atoms): 531 to 1,036 s each on 32 vCPUs (AMD EPYC, Intel Xeon).", "r²SCAN+rVV10 single point in our DFT code, with a search for lower electronic states, 5 runs (132 atoms): 250 to 305 s each on 32 vCPUs (AMD EPYC, Intel Xeon).", "r²SCAN+rVV10 relaxation in our DFT code, with the learned potential PET-MAD choosing the steps (131 atoms): 315 s on 16 vCPUs (AMD EPYC).", "r²SCAN+rVV10 single point in our DFT code, with a search for lower electronic states (131 atoms): 326 s on 16 vCPUs (AMD EPYC).", "r²SCAN+rVV10 relaxation of a molecule in our DFT code, with the learned potential PET-MAD choosing the steps (2 atoms): 25 s on 8 vCPUs (AMD EPYC).", "r²SCAN+rVV10 single point of a molecule in our DFT code, with a search for lower electronic states (2 atoms): 19 s on 8 vCPUs (AMD EPYC).", "rev-vdW-DF2 single point in our DFT code, with a search for lower electronic states, 5 runs (132 atoms): 167 to 291 s each on 32 vCPUs (AMD EPYC, Intel Xeon).", "RPBE single point in our DFT code, with a search for lower electronic states, 5 runs (132 atoms): 128 to 1,069 s each on 32 vCPUs (AMD EPYC, Intel Xeon).", "HSE06-D3(BJ) single point in our DFT code, with a search for lower electronic states, 5 runs (132 atoms): 841 to 2,587 s each on 60 vCPUs (AMD EPYC, Intel Xeon).", "rev-vdW-DF2 single point in our DFT code, with a search for lower electronic states (131 atoms): 424 s on 16 vCPUs (AMD EPYC).", "RPBE single point in our DFT code, with a search for lower electronic states (131 atoms): 259 s on 16 vCPUs (Intel Xeon).", "HSE06-D3(BJ) single point in our DFT code, with a search for lower electronic states (131 atoms): 993 s on 32 vCPUs (AMD EPYC).", "ωB97M-V single point in our DFT code, with a search for lower electronic states (131 atoms): 3,599 s on 32 vCPUs (AMD EPYC).", "rev-vdW-DF2 single point of a molecule in our DFT code, with a search for lower electronic states (2 atoms): 15 s on 8 vCPUs (Intel Xeon).", "RPBE single point of a molecule in our DFT code, with a search for lower electronic states (2 atoms): 8 s on 8 vCPUs (Intel Xeon).", "HSE06-D3(BJ) single point of a molecule in our DFT code, with a search for lower electronic states (2 atoms): 13 s on 8 vCPUs (Intel Xeon).", "ωB97M-V single point of a molecule in our DFT code, with a search for lower electronic states (2 atoms): 32 s on 8 vCPUs (Intel Xeon)."]}